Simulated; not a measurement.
{"formula": "Ho4RhIn", "space_group": "F-43m", "property": "plasma frequency and Fermi velocity", "method": {"name": "r²SCAN", "program": "Our DFT code and BoltzTraP2 26.3.1", "known_error": "In our tests on 28 metals, its plasma frequencies missed the measured ones by 13% in the median and were mostly too high, most of all in the magnets Fe and FeSn, at 1.7 and 2.6 times the measured."}, "notes": ["BoltzTraP2 interpolated the bands from 45 irreducible k-points. The sums over the Fermi surface are at 300 K, without spin–orbit coupling. The plasma frequency is Drude's, unscreened. All electrons are taken to have one mean free path λ, which isn't calculated. Correlations that make electrons heavier are left out.", "The remaining notes are on the crystal's structure and ground state.", "Ho is calculated as trivalent, with its 4f electrons held in the core, so their moment and levels are left out. Its PAW file is pslibrary's, regenerated with an added f projector that was set by agreement with VASP."], "structure": {"cell": {"a": 13.512}, "sites": [["Ho", "16e", 0.0992, 0.0992, 0.0992], ["Ho", "24f", 0.3115, 0, 0], ["Ho", "24g", 0.5606, 0.25, 0.25], ["Rh", "16e", 0.8922, 0.8922, 0.8922], ["In", "16e", 0.3329, 0.3329, 0.3329]], "relaxed_in": "r²SCAN", "starting_structure": "a calculated one from the Materials Project"}, "values": {"plasma_frequency_eV": 1.21, "rms_fermi_velocity_1e5_m_per_s": 1.91, "resistivity_times_mean_free_path_1e-16_ohm_m2": 69.3}, "ground_state": {"method": "r²SCAN", "program": "our DFT code", "energy_above_hull_meV_per_atom": 0, "magnetic_order_without_4f_moments": "none"}, "notes_on_the_results": {"notes": ["On their own k-mesh, these sums have 0.39 states per eV and atom at the Fermi level."]}, "run_times": {"this_property": ["Our DFT code, r²SCAN single point with band energies, 5 runs (24 atoms, 4×4×4 k-mesh): from 22 s (bands at 10 k-points) to 2.5 min (bands at 320 k-points) on 16 vCPUs (AMD EPYC), summing to 6.4 min.", "BoltzTraP2, band interpolation and Boltzmann transport, 3 runs (24 atoms, 12 bands): from 2 s (20 irreducible k-points) to 3 s (45 irreducible k-points) on 4 vCPUs (Intel Xeon), summing to 8 s.", "Together these used 1.7 vCPU-hours."]}}